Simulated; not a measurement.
{"formula": "C12H18Cl4N2OZn", "space_group": "P-1", "property": "band gap", "method": {"name": "HSE06, without phonons or spin–orbit coupling, but for the values that name the coupling", "program": "dft", "known_error": "In our tests on crystals of molecules or rare-gas atoms, HSE06's gap was 2 to 4.6 eV narrower than our G₀W₀'s and 3.8 narrower than one measured band gap, though 0.3 above one edge of absorption."}, "notes": ["Coordinates of k are in the reciprocal axes of the conventional cell."], "structure": {"cell": {"a": 7.467, "b": 9.683, "c": 12.9, "alpha": 94.44, "beta": 106.76, "gamma": 110.72}, "sites": [["N", "2i", 0.1242, 0.4747, 0.1768], ["N", "2i", 0.162, 0.0783, 0.8218], ["H", "2i", 0.0285, 0.5681, 0.8727], ["H", "2i", 0.0087, 0.0088, 0.796], ["H", "2i", 0.1042, 0.4126, 0.3724], ["H", "2i", 0.143, 0.9631, 0.6244], ["H", "2i", 0.2013, 0.5248, 0.1255], ["H", "2i", 0.1612, 0.385, 0.197], ["H", "2i", 0.2, 0.1484, 0.8962], ["H", "2i", 0.1931, 0.5992, 0.5422], ["H", "2i", 0.2364, 0.1057, 0.482], ["H", "2i", 0.2345, 0.0045, 0.8349], ["H", "2i", 0.2449, 0.7726, 0.1967], ["H", "2i", 0.2592, 0.7291, 0.0194], ["H", "2i", 0.2911, 0.3782, 0.8381], ["H", "2i", 0.3074, 0.8697, 0.5387], ["H", "2i", 0.3299, 0.9572, 0.3644], ["H", "2i", 0.3622, 0.6243, 0.992], ["H", "2i", 0.3577, 0.3824, 0.5186], ["H", "2i", 0.3804, 0.5194, 0.6963], ["Zn", "2i", 0.3936, 0.1616, 0.1529], ["C", "2i", 0.1542, 0.5319, 0.3719], ["C", "2i", 0.1709, 0.5832, 0.2763], ["C", "2i", 0.1954, 0.0848, 0.6388], ["C", "2i", 0.2138, 0.1635, 0.7382], ["C", "2i", 0.2033, 0.6366, 0.4663], ["C", "2i", 0.2326, 0.7347, 0.2722], ["C", "2i", 0.2472, 0.1649, 0.5597], ["C", "2i", 0.2666, 0.7894, 0.464], ["C", "2i", 0.2784, 0.319, 0.7599], ["C", "2i", 0.2802, 0.8382, 0.367], ["C", "2i", 0.3145, 0.321, 0.5802], ["C", "2i", 0.3287, 0.3977, 0.6798], ["O", "2i", 0.2408, 0.6233, 0.007], ["Cl", "2i", 0.205, 0.9316, 0.044], ["Cl", "2i", 0.2617, 0.205, 0.2846], ["Cl", "2i", 0.2763, 0.794, 0.7737], ["Cl", "2i", 0.3587, 0.3334, 0.0448]], "relaxed_in": "r²SCAN+rVV10", "starting_structure": "a measured one from the Crystallography Open Database"}, "values": {"band_gap_eV": 5.41, "gap_type": "indirect", "valence_top_at": "zone-boundary point k = (0, 0, 0.5)", "conduction_bottom_at": "zone-boundary point k = (0, 0.5, −0.5)", "least_direct_gap_eV": 5.44, "least_direct_gap_at": "zone-boundary point k = (0, 0.5, −0.5)", "band_gap_with_spin_orbit_eV": 5.4}, "ground_state": {"method": "r²SCAN+rVV10", "program": "dft", "energy_above_hull_meV_per_atom": 114, "band_gap_eV": 4.62, "magnetic_order": "none"}, "notes_on_the_results": {"notes": ["The gap with spin–orbit coupling is HSE06's, less the 0.01 eV that the coupling takes from the gap in r²SCAN on this structure."]}, "run_times": {"this_property": ["HSE06 single point with band energies (76 atoms, 8 k-points, bands at 4 k-points): 91 s on 32 vCPUs (Intel Xeon).", "r²SCAN single point, 2 runs (76 atoms): 7 s (12 k-points) and 41 s (60 k-points) on 16 vCPUs.", "r²SCAN single point with band energies, 3 runs (76 atoms, 12 k-points): from 11 s (bands at 15 k-points) to 28 s (bands at 70 k-points) on 16 vCPUs (AMD EPYC), summing to 65 s.", "r²SCAN+SOC single point with band energies (76 atoms, 12 k-points, with a search for the band edges over many further k-points): 26 s on 16 vCPUs (AMD EPYC).", "Together these used 86 vCPU-minutes.", "Of these, the runs added for a study of the band edges with spin–orbit coupling (methods run: r²SCAN, r²SCAN+SOC) used 37 vCPU-minutes.", "A calculation may also rest on runs that weren't added for it."]}}